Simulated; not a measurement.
{"formula": "BiPdSe", "space_group": "P2_13", "property": "surface energy and work function", "of": {"face": "(1 1 1)", "terminations": ["3 Se, with 3 Bi at 0.92 Å beneath it as cut", "Bi, with Pd at 0.32 Å beneath it as cut"]}, "method": {"name": "r²SCAN on a slab", "program": "dft", "known_error": "In our r²SCAN tests, work functions were 0.2 eV too low on average and up to 0.7 (37 faces of 16 crystals), and five elements' mean surface energies within 21% of measurement; compounds' are untested."}, "notes": ["The surface stress is rough: in our test on one face of a metal, it went from 0.8 to 1.9 N/m with the mesh and the thickness.", "The cut breaks 8.2 Pd–Se (2.65 Å), 4.1 Bi–Pd (2.75 Å) and 1.4 Bi–Se (2.77 Å) bonds per nm², for the two new faces together.", "The slab's two sides differ, so its energy and stress are their means, and any pair of numbers is in the order of the terminations.", "The slab is bare and stoichiometric. A learned potential (PET-OMat) chose its cut and starting positions, from which r²SCAN relaxed it, with its middle held. A reconstruction may have been missed, and no other thickness was tried.", "The values leave out spin–orbit coupling."], "structure": {"cell": {"a": 6.497}, "sites": [["Bi", "4a", 0.3719, 0.3719, 0.3719], ["Pd", "4a", 0.0105, 0.0105, 0.0105], ["Se", "4a", 0.6184, 0.6184, 0.6184]], "relaxed_in": "r²SCAN", "starting_structure": "a calculated one from the Materials Project", "slab": {"atoms": 36, "thickness_A": 11.3, "surface_cell": {"a": 9.19, "b": 9.19, "gamma": 60.0}}}, "values": {"mean_surface_energy_J_per_m2": 0.81, "work_function_eV": [5.33, 4.21], "mean_tensile_surface_stress_averaged_over_directions_N_per_m": 1.1, "outer_atoms_move_out_from_slab_middle_A": [{"Se": -0.1}, {"Bi": 0.02}]}, "ground_state": {"method": "r²SCAN", "program": "dft", "energy_above_hull_meV_per_atom": 0, "magnetic_order": "none"}, "notes_on_the_results": {"notes": ["Another cut of this face gives 0.71 J/m², as the mean of its two sides."]}, "run_times": {"this_property": ["The learned potential PET-OMat, first guess at the structure, which DFT may not use (12 atoms): 9 s on 4 vCPUs (AMD EPYC).", "The learned potential PET-OMat, screening and relaxations of candidate slabs, 3 runs (at most 112 atoms): from 78 s (1 face) to 4.2 min (7 faces) on 16 vCPUs, summing to 7.0 min.", "r²SCAN relaxation in a fixed cell, 4 runs (cell with vacuum): from 53 s (36 atoms, 16 k-points, 7 steps) to 5.8 min (72 atoms, 12 k-points, 6 steps) on 16 vCPUs (AMD EPYC), summing to 10 min.", "r²SCAN single point, 7 runs: from 37 s (12 atoms, 810 k-points) to 4.1 min (72 atoms, 24 k-points, cell with vacuum) on 16 vCPUs (AMD EPYC), summing to 12 min.", "r²SCAN single point (12 atoms, 648 k-points): 78 s on 4 vCPUs (AMD EPYC).", "Together these used 7.7 vCPU-hours.", "These runs were for 4 cuts of its faces together."]}}